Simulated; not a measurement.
{"what": "Modifying a surface, as before an etch: added Cl, on bare Mo(211)", "coverage": "16 Cl atoms in the cell, which is 16.5 per nm², or 2 for each (1×1) cell of the unreconstructed face", "series": "The coverage changes, through 1, 2, 4, 6, 8, 12 and 16 in the cell.", "method": "Plane-wave PAW DFT in our DFT code, with a smooth cutoff centred on 570 eV, a shifted 3×4 mesh, a dipole correction, and Gaussian smearing of 0.2 eV, extrapolated to zero. Slabs and gases were relaxed in r²SCAN+rVV10. RPBE and rev-vdW-DF2 are single points on the r²SCAN+rVV10 structures and lattice, and of those only rev-vdW-DF2 has dispersion. The cell keeps the untreated lattice, so a modified layer can be strained. Energies have no zero-point, thermal or spin–orbit terms, and none is a barrier. Each slab's energy had a search for lower electronic states, spin-polarised ones included. Each gas is the lowest of a few shapes, in each functional's own lowest spin, which needn't be the measured ground state.", "starting_surface": "Mo₆₄, over 96.8 Å². The slab was cut from the bulk crystal, with 8 atomic layers. The lowest 3 are held at the bulk's places.", "search": "Basin hopping with short anneals, on the learned potentials PET-MAD-XS and PET-MAD-S (1.6), which have no spin, tried 22,216 structures, with the added atoms on the surface, in its bonds and beneath it. From the lowest, 200 more were tried on another learned potential. The lowest structures with other added elements were also tried here, first on a learned potential. The surface's own atoms could move, but none was added or lost. A structure didn't count if a molecule had come off, if two like added atoms had bonded, if one lay among the held atoms, or if it stood over 6 Å above the starting top. As that limit had refused lower structures here, a last search of 7,835 more, and then on the other potential, allowed 9 Å. DFT calculated 10 of them and relaxed 5, with PET-MAD-S choosing the optimiser's steps. 14 others went uncalculated, for want of time. The lowest in this cell needn't be the real surface's form, nor one that it can reach.", "known_errors": "This kind's check against measurements passed for structures, and missed for energies and levels. In r²SCAN+rVV10, 25 bond lengths of adatoms on metals, Si and Ge were off by a mean 1.3% (0.03 Å), and the commonest site was right in all 30 layers, though for I on Ni(100) the lowest structure was a rebuilt one, and not the measured overlayer. It overbound H, O, Cl and I on metals by a mean 12% of the bond to the free atom (0.41 eV in 14 cases, against a mark of 8%), and by 28% in the four with a halogen. On those 14, rev-vdW-DF2 erred by 12% and RPBE by 5%. They take the lowest calculated coverage, which can be below the measured one. In r²SCAN+rVV10, eight changes of a work function, ionisation energy or electron affinity were off by a mean 38% (0.51 eV, against a mark of 25%), and 11 of 12 measured signs were right. The largest error was 87% (2.6 eV), for O on diamond, where the search found a rebuilt layer that the real surface needn't have. Against nine measured enthalpies of reactions among main-group gases, the bare electronic energies were off by a mean 2% (0.16 eV) in r²SCAN+rVV10, 8% in RPBE, 5% in rev-vdW-DF2 and 2% in HSE06. Against four of tungsten's fluorides, which also lack spin–orbit coupling, r²SCAN+rVV10 overbound by a mean 7% (0.9 eV). Removal energies haven't been checked against measurements, and aren't etch rates. They can jump by several eV between coverages, with how well the hole heals. Of about 1,600 whose remaining atoms another calculation also reached, a fifth were over 10% lower with the rest in its lowest known form. RPBE's removal energies can be far below the others'. In one test each on Si, TiN and HfO₂, relaxing the slabs in RPBE at its own volume raised them by 1, 5 and 19% (up to 0.65 eV), which closed under a fifth of that difference. A second search, twice as hard and from another seed, ended over 0.05 eV a cell above or below the first in 3 of 78 plain overlayers, and in 33 of 76 rebuilt layers. Those 33 differed by a median 3% of the mean reaction energy (0.04 eV), and four by over 10%. On the same structures and one k-point, VASP differed from our DFT code by a mean 0.7% in both 173 reaction energies (0.01 eV) and 100 removal energies (0.03 eV). Lower structures can still have been missed. A rebuilt layer's shift of levels depends on the structure that its search ended in, which all the methods share. In 76 such layers a second search moved it by a mean 22% (0.24 eV) in r²SCAN+rVV10, and by up to 2 eV, with a change of sign. It moved 78 plain overlayers' shifts by a mean 4%, and seven of those by 0.05 to 0.5 eV.", "doubts": ["Some of these results are doubtful; see the notes after them."], "lowest_structure_in_r²SCAN+rVV10": "Back bonds broken in the cell: 5. Added atoms that lie beneath a neighbour: 1. Atoms other than H, N, O, S and halogens that lie over 1.2 Å from the starting places that they best match: 1 Mo (up to 4.9 Å; 1 lifted by over 1.5 Å, and at most 4.7).", "reaction_energies_eV (negative is downhill)": [{"reaction": "1/2 Cl₂(g) → Cl(surface)", "mean_from_the_starting_surface": {"r²SCAN+rVV10": -2.32, "RPBE": -1.62, "rev-vdW-DF2": -2.1}, "methods_on_its_sign": "they agree", "mean_from_12_to_16_in_the_cell": {"r²SCAN+rVV10": -0.93, "RPBE": -0.69, "rev-vdW-DF2": -0.79}}, {"reaction": "Cl(g) → Cl(surface)", "mean_from_the_starting_surface": {"r²SCAN+rVV10": -3.63, "RPBE": -2.91, "rev-vdW-DF2": -3.52}, "methods_on_its_sign": "they agree"}, {"reaction": "HCl(g) → Cl(surface) + 1/2 H₂(g)", "mean_from_the_starting_surface": {"r²SCAN+rVV10": -1.36, "RPBE": -0.71, "rev-vdW-DF2": -1.24}, "methods_on_its_sign": "they agree"}], "taking_off_an_atom": {"about": "The energy to take one atom of the surface into the gas, alone or with ligands from within 5 Å. PET-MAD-S ranked up to 12 unlike atoms that have enough within that reach, mostly with only their own and the nearest others, and DFT relaxed what the easiest of those left behind. That had no further search, so each value is an upper bound on its reaction's energy in this cell. A lone atom was taken from a modified site. Bonds and moves are net changes, since a like atom can drop into the hole. Only these products were tried.", "from_this_surface": [{"leaves_as": "MoCl₄(g)", "its_unpaired_electrons_in_r²SCAN+rVV10": 2, "energy_eV": {"r²SCAN+rVV10": 0.75, "RPBE": -0.32, "rev-vdW-DF2": 0.72}, "methods_on_the_sign": "they disagree, though the two with dispersion agree", "bonds_cut": {"Mo–Cl": 1}, "its_ligands": "It had 4 of its 4 ligands already.", "atoms_tried": 1, "largest_move_of_the_rest_Å": 0.1, "doubts": ["Some of these results are doubtful; see the notes after them."], "notes_on_the_results": {"doubts": ["It's magnetic in r²SCAN+rVV10 (1.1 μB over all atoms) but hardly or not at all in RPBE, so that may be r²SCAN's known excess of magnetism."]}}, {"leaves_as": "MoCl₅(g)", "its_unpaired_electrons_in_r²SCAN+rVV10": 1, "energy_eV": {"r²SCAN+rVV10": 1.47, "RPBE": -0.24, "rev-vdW-DF2": 1.19}, "methods_on_the_sign": "they disagree, though the two with dispersion agree", "bonds_cut": {"Mo–Cl": 1}, "its_ligands": "It had 5 of its 5 ligands already.", "atoms_tried": 1, "largest_move_of_the_rest_Å": 0.11, "doubts": ["Some of these results are doubtful; see the notes after them."], "notes_on_the_results": {"doubts": ["It's magnetic in r²SCAN+rVV10 (1.1 μB over all atoms) but hardly or not at all in RPBE, so that may be r²SCAN's known excess of magnetism."]}}], "from_the_starting_surface": [{"leaves_as": "Mo(g)", "its_unpaired_electrons_in_r²SCAN+rVV10": 6, "energy_eV": {"r²SCAN+rVV10": 7.0, "RPBE": 6.47, "rev-vdW-DF2": 7.65}, "methods_on_the_sign": "they agree", "bonds_cut": {"Mo–Mo": 5}, "atoms_tried": 3, "largest_move_of_the_rest_Å": 0.06, "doubts": ["Some of these results are doubtful; see the notes after them."], "notes_on_the_results": {"doubts": ["It's magnetic in r²SCAN+rVV10 (1.6 μB over all atoms) but hardly or not at all in RPBE, so that may be r²SCAN's known excess of magnetism.", "In r²SCAN+rVV10 the program warned of: unconfirmed state.", "In RPBE the program warned of: unconfirmed state.", "In rev-vdW-DF2 the program warned of: unconfirmed state."]}}]}, "the_modified_layer": {"about": "All in r²SCAN+rVV10, as means over each group. For the surface's own atoms, two numbers are the values before and after the modification. Bonds are judged by distance. A back bond joins two of the starting surface's atoms, other than H and terminal groups, and counts as broken once it's 25% longer or another atom has gone into it. ICOHP (more negative for a stronger covalent bond, and not a bond energy) and the bond order ICOBI come from our DFT code's own, still provisional projection, and compare only between bonds of the same elements. Bader's charges are left out where their basins are in doubt. Löwdin's depend on the projection, and show only trends.", "added_atoms": [{"atoms": "6 Cl, bonded to 3 Mo", "height_over_those_Å": 1.65, "Bader_charge_e": -0.54, "Löwdin_charge_e": -0.14, "Cl–Mo": {"length_Å": 2.488, "range_Å": [2.43, 2.52], "ICOHP_eV": -2.21, "ICOBI": 0.31}}, {"atoms": "5 Cl, bonded to 2 Mo", "height_over_those_Å": 1.97, "Bader_charge_e": -0.52, "Löwdin_charge_e": -0.24, "Cl–Mo": {"length_Å": 2.444, "range_Å": [2.38, 2.51], "ICOHP_eV": -2.7, "ICOBI": 0.4}}, {"atoms": "4 Cl, bonded to 1 Mo", "height_over_those_Å": 0.42, "Bader_charge_e": -0.46, "Löwdin_charge_e": -0.24, "Cl–Mo": {"length_Å": 2.256, "ICOHP_eV": -4.79, "ICOBI": 0.97}}, {"atoms": "1 Cl, bonded to 2 Mo, with at least one of those over 0.6 Å above it", "height_over_those_Å": -0.26, "Bader_charge_e": -0.6, "Löwdin_charge_e": -0.37, "Cl–Mo": {"length_Å": 2.554, "range_Å": [2.49, 2.62], "ICOHP_eV": -2.34, "ICOBI": 0.35}}], "lowest_and_highest_added_atom_over_the_starting_top_Å": [1.24, 6.96], "mean_distance_to_the_nearest_like_added_atom_Å": {"Cl": 3.09}, "the_surface's_atoms": [{"atoms": "8 Mo, bonded to 1 Cl of the added atoms", "rise_Å": 0.0, "Bader_charge_e": [0.05, 0.25], "change_of_Löwdin_charge_e": 0.12, "back_bonds_an_atom": {"before": 7.0, "kept": 6.8, "broken": 0.2}, "kept_back_bonds": {"to": "Mo", "length_Å": [2.706, 2.724], "ICOHP_eV": [-2.11, -2.03], "ICOBI": [0.552, 0.528]}}, {"atoms": "7 Mo, bonded to 3 Cl of the added atoms", "rise_Å": 0.08, "Bader_charge_e": [-0.16, 0.58], "change_of_Löwdin_charge_e": 0.33, "back_bonds_an_atom": {"before": 5.0, "kept": 4.7, "broken": 0.3}, "kept_back_bonds": {"to": "Mo", "length_Å": [2.64, 2.693], "ICOHP_eV": [-2.6, -2.2], "ICOBI": [0.752, 0.614]}}, {"atoms": "1 lifted Mo, bonded to 5 Cl of the added atoms", "rise_Å": 4.7, "Bader_charge_e": [-0.16, 1.89], "change_of_Löwdin_charge_e": 1.05, "size_of_the_Hirshfeld_moment_μB": [0.01, 1.46], "back_bonds_an_atom": {"before": 5.0, "kept": 0.0, "broken": 5.0}}], "broken_back_bonds_in_the_cell": 5, "the_cell's_net_and_summed_absolute_moments_μB": {"before": [0.0, 1.5], "after": [1.76, 3.0]}}, "levels_eV": {"work_function_before_and_after": {"r²SCAN+rVV10": [4.2, 6.23], "RPBE": [3.93, 5.75], "rev-vdW-DF2": [4.35, 5.91]}, "its_change": {"r²SCAN+rVV10": 2.03, "RPBE": 1.82, "rev-vdW-DF2": 1.55}}, "other_structures": {"others_that_r²SCAN+rVV10_relaxed_to_within_0.01_to_0.2_eV_a_cell": 0, "some_with_other_sites_or_bonds (which needn't be the next lowest)": [{"r²SCAN+rVV10_energy_above_this_one_eV_a_cell": 2.76, "added_atoms": "6 Cl bonded to 1 Mo; 6 Cl bonded to 3 Mo, with at least one of those over 0.6 Å above it; 4 Cl bonded to 3 Mo. Broken bonds of the surface's own: 10."}, {"r²SCAN+rVV10_energy_above_this_one_eV_a_cell": 2.87, "added_atoms": "8 Cl bonded to 3 Mo; 6 Cl bonded to 2 Mo; 2 Cl bonded to 4 Mo, with at least one of those over 0.6 Å above it. Broken bonds of the surface's own: 12. New ones: 8."}]}, "structure": {"about": "Relaxed in r²SCAN+rVV10, in Cartesian Å, and without its 32 deepest atoms.", "cell": [[10.891, 0.0, 0.0], [0.0, 8.893, 0.0], [0.0, 0.0, 28.0]], "added": ["Cl 5.18 8.85 17.74", "Cl 4.05 1.99 15.35", "Cl 3.83 7.00 15.33", "Cl 7.31 8.77 15.19", "Cl 7.63 4.45 13.01", "Cl 10.39 8.89 13.00", "Cl 2.22 4.45 12.99", "Cl 4.84 8.89 12.87", "Cl 10.34 5.98 12.15", "Cl 10.34 2.91 12.15", "Cl 7.59 1.52 12.14", "Cl 7.59 7.36 12.13", "Cl 4.89 6.01 12.10", "Cl 4.89 2.88 12.09", "Cl 2.21 1.53 12.03", "Cl 2.21 7.36 12.02"], "others": ["Mo 5.07 8.88 15.48", "Mo 9.13 0.00 10.90", "Mo 8.94 4.45 10.88", "Mo 6.43 4.45 10.87", "Mo 3.49 4.45 10.87", "Mo 0.98 4.45 10.87", "Mo 0.81 8.89 10.85", "Mo 6.20 0.00 10.78", "Mo 10.08 2.28 9.74", "Mo 10.08 6.61 9.74", "Mo 1.90 2.15 9.72", "Mo 7.35 2.17 9.72", "Mo 1.90 6.74 9.71", "Mo 7.35 6.73 9.71", "Mo 4.64 6.61 9.67", "Mo 4.64 2.29 9.67", "Mo 2.79 0.00 8.43", "Mo 0.04 8.89 8.41", "Mo 8.22 4.45 8.41", "Mo 5.49 8.89 8.41", "Mo 2.77 4.45 8.40", "Mo 5.48 4.45 8.39", "Mo 0.05 4.45 8.39", "Mo 8.23 8.89 8.37", "Mo 0.92 2.23 7.14", "Mo 0.92 6.67 7.14", "Mo 3.65 6.68 7.14", "Mo 3.65 2.21 7.14", "Mo 9.09 2.22 7.14", "Mo 9.09 6.67 7.14", "Mo 6.38 2.23 7.12", "Mo 6.38 6.67 7.12"]}, "notes_on_the_results": {"doubts": ["Of the starting surface: It's magnetic in r²SCAN+rVV10 (1.5 μB over all atoms) but hardly or not at all in RPBE, so that may be r²SCAN's known excess of magnetism."]}, "run_times": ["r²SCAN+rVV10 relaxation of the starting surface in our DFT code, with other functionals' single points (64 atoms): 2,673 s on 32 vCPUs (AMD EPYC).", "r²SCAN+rVV10 relaxations of a gas in our DFT code, with other functionals' single points, 7 runs (1 to 6 atoms): 29 to 924 s each on 8 vCPUs (AMD EPYC, Intel Xeon).", "relaxations with the treatment undone, on the learned potential PET-MAD-S (1.6): 24 s on 32 vCPUs (AMD EPYC 9755).", "r²SCAN+rVV10 relaxations of the surfaces that products leave behind, in our DFT code, with other functionals' single points, 2 runs (63 to 74 atoms): 2,198 to 14,242 s each on 32 vCPUs (AMD EPYC, AMD EPYC 9755).", "basin hopping on the learned potentials PET-MAD-XS and PET-MAD-S (1.6), 3 runs (80 atoms): 1,720 to 2,012 s each on 16 vCPUs (AMD EPYC, Intel Xeon).", "random changes to structures, with no calculation, 3 runs: 4 to 8 s each on 4 vCPUs (Intel Xeon).", "relaxations with a learned potential, and not DFT, 6 runs (80 atoms): 1 to 46 s each on one shared H100.", "r²SCAN+rVV10 relaxations of a coverage's candidates in our DFT code, with other functionals' single points, 4 runs (80 atoms): 3,488 to 21,527 s each on 32 vCPUs (AMD EPYC, AMD EPYC 9755, Intel Xeon)."]}